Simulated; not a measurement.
{"formula": "Ca3Al2Si3O12", "space_group": "Ia-3d", "property": "the elastic constants, and the bulk, shear and Young's moduli", "method": {"name": "small strains, starting from the crystal as relaxed in rev-vdW-DF2", "program": "VASP 6.6.1", "run_in": "rev-vdW-DF2", "as_run": ["VASP strained the relaxed crystal, in rev-vdW-DF2."], "in_general": "The cell is strained slightly along each independent direction, its atoms are relaxed, and the elastic constants are read from the stresses, in the ground state's own method and magnetic order. The moduli are Hill's means for a dense polycrystal at 0 K. They say how a perfect crystal gives at first, and nothing of when it yields or breaks. Our DFT code, VASP or ABINIT gives the forces and stresses, and our own scripts fit the constants to them. Outside our DFT code they also relax the atoms, and they correct VASP's stress for its cutoff."}, "notes": ["VASP strained the relaxed crystal, in rev-vdW-DF2."], "structure": {"cell": {"a": 11.886}, "sites": [["Ca", "24c", 0.125, 0, 0.25], ["Al", "16a", 0, 0, 0], ["Si", "24d", 0.375, 0, 0.25], ["O", "96h", 0.0378, 0.046, 0.6512]], "relaxed_in": "rev-vdW-DF2", "starting_structure": "a measured one from the Crystallography Open Database"}, "values": {"bulk_modulus_in_GPa": 161, "shear_modulus_in_GPa": 102, "Young's_modulus_in_GPa": 253}, "notes_on_the_results": {"notes": ["Elastic constants in GPa (atoms relaxed under strains of about 1%): C₁₁ = 307, C₁₂ = 88.4, C₄₄ = 97.5.", "A polycrystal, by Hill's mean: bulk modulus 161 GPa, shear modulus 102 GPa, Young's modulus 253 GPa, Poisson's ratio 0.24."]}, "run_times": {"this_calculation": ["The learned potential PET-OMat, finite-difference Hessian to precondition DFT's relaxation, 2 runs (80 atoms): 19 to 20 s each on 4 vCPUs (AMD EPYC).", "VASP, rev-vdW-DF2 relaxation in a fixed cell for the elastic constants, 2 runs (80 atoms, 3×3×3 k-mesh, 3 steps): 20 to 22 min each on 32 vCPUs.", "Together these used 23 vCPU-hours."]}}